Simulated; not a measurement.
{"formula": "Ti4AgGa5", "space_group": "P4/mmm", "property": "Bader charges", "method": {"name": "r²SCAN, with Bader's analysis of the density", "program": "our DFT code", "known_error": "In our tests on over 100 crystals, our DFT code's and VASP's mean charges of an element differed by 0.01 e in the median, and by about 0.3 e at most, in perchlorates, where our DFT code's match a calculation with all the electrons."}, "notes": ["Sites are numbered by element in the order of the structure's list, and are given only where an element's atoms differ by 0.05 e or more.", "A Bader charge is not an oxidation state: in a salt it's usually smaller, and in an alloy it also counts how the atoms share the space.", "Our own script averages the atoms' charges, and gives any maximum of the density on a bond between two like atoms of a non-metal or metalloid to those atoms.", "Electrons between the atoms, as in an electride, count as an atom's unless the density has a maximum there."], "values": {"mean_charges_e": {"Ti": 0.95, "Ag": -0.19, "Ga": -0.73}, "charges_of_unlike_sites_e": {"Ga1": -0.95, "Ga2": -0.37, "Ga3": -0.96}, "mean_basin_volumes_Å3": {"Ti": 11.9, "Ag": 17.4, "Ga": 18.3}}, "structure": {"cell": {"a": 2.819, "c": 19.684}, "sites": [["Ti", "2g", 0, 0, 0.2022], ["Ti", "2g", 0, 0, 0.4003], ["Ag", "1a", 0, 0, 0], ["Ga", "1d", 0.5, 0.5, 0.5], ["Ga", "2h", 0.5, 0.5, 0.1052], ["Ga", "2h", 0.5, 0.5, 0.3016]], "relaxed_in": "r²SCAN", "starting_structure": "a calculated one from the Alexandria database"}, "ground_state": {"method": "r²SCAN", "program": "our DFT code", "energy_above_hull_meV_per_atom": 53, "magnetic_order": "none"}, "run_times": {"this_property": ["Our DFT code, r²SCAN single point with Bader charges (10 atoms, 676 k-points): 27 s on 4 vCPUs (Intel Xeon)."]}}